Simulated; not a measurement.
{"formula": "CuNbS3", "space_group": "Pnma", "property": "self-trapping of a carrier as a small polaron", "of": {"carrier": "electron"}, "method": {"name": "r²SCAN supercell at one k-point, searched from several distortions in PBEsol, with the carrier's self-interaction avoided by taking its energy from an orbital of the distorted, neutral cell and its forces from a run with a twentieth of it", "program": "VASP 6.6.1, with our DFT code for the permittivities", "known_error": "In 34 cases in oxides and halides, of which only three were free holes, it agreed with measurement on whether a carrier traps itself."}, "notes": ["A starting distortion around a single atom was calculated for Nb, and for no other element.", "Only a few of the crystal's bonds and sites were distorted, so a trap elsewhere isn't ruled out.", "The remaining notes are on the crystal's structure and ground state.", "r²SCAN puts Cu's and Ag's filled d levels too high, so such a compound's gap is typically 0.6 to 1.1 eV too narrow, and can close."], "structure": {"cell": {"a": 9.542, "b": 3.512, "c": 11.926}, "sites": [["Cu", "4c", 0.2287, 0.25, 0.2132], ["Nb", "4c", 0.3944, 0.25, 0.8657], ["S", "4c", 0.277, 0.25, 0.3988], ["S", "4c", 0.4182, 0.25, 0.0986], ["S", "4c", 0.4157, 0.25, 0.6748]], "relaxed_in": "r²SCAN", "starting_structure": "a calculated one from the Open Quantum Materials Database"}, "values": {"trapping_energy_eV": 0.0}, "ground_state": {"method": "r²SCAN", "program": "our DFT code", "energy_above_hull_meV_per_atom": 0, "magnetic_order": "none"}, "notes_on_the_results": {"notes": ["The supercell has 60 atoms, and its images lie 9.5 Å apart. In that cell, at one mean-value k-point, away from Γ, VASP relaxed two starting distortions with PBEsol, in which none bound the electron, and then the likeliest of them with r²SCAN. In r²SCAN, at that k-point, the undistorted cell's lowest empty orbital is 66% on Nb, 23% on S and 11% on Cu, counting only what lies within spheres about the atoms, which would miss much of it if it is s-like.", "No self-trapped electron was found. From the likeliest starting structure it spread too far to count as localised in both functionals, even when the forces that it exerts on the atoms were artificially increased. So the trapping energy is given as 0. A large polaron, wider than the cell, isn't ruled out."]}, "run_times": {"this_property": ["Our DFT code, r²SCAN single point (20 atoms, 24 k-points): 18 s on 4 vCPUs (Intel Xeon).", "Our DFT code, r²SCAN DFPT permittivity and Born charges with their ground state (20 atoms, 24 k-points): 5.8 min on 16 vCPUs (Intel Xeon).", "Our DFT code, r²SCAN DFPT Γ-point phonons with their ground state (20 atoms, 24 k-points): 45 min on 16 vCPUs (Intel Xeon)."]}}